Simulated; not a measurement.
{"what": "Modifying a surface, as before an etch: added O, on bare β-Mo₂N(001)", "coverage": "24 O atoms in the cell, which is 16.6 per nm², or 3 for each (1×1) cell of the unreconstructed face", "series": "The coverage changes, through 1, 4, 8, 12, 16, 24 and 32 in the cell.", "method": "Plane-wave PAW DFT in our DFT code, with a smooth cutoff centred on 570 eV, a Γ-centred 3×3 mesh, a dipole correction, and Gaussian smearing of 0.2 eV, extrapolated to zero. Slabs and gases were relaxed in r²SCAN+rVV10. RPBE and rev-vdW-DF2 are single points on the r²SCAN+rVV10 structures and lattice, and of those only rev-vdW-DF2 has dispersion. The cell keeps the untreated lattice, so a modified layer can be strained. Energies have no zero-point, thermal or spin–orbit terms, and none is a barrier. Each slab's energy had a search for lower electronic states, spin-polarised ones included. Each gas is the lowest of a few shapes, in each functional's own lowest spin, which needn't be the measured ground state.", "starting_surface": "Mo₆₄N₃₂, over 144.3 Å². The slab was cut from the bulk crystal, with 4 atomic layers. The lowest 2 are held at the bulk's places. The best arrangements from annealing with the learned potential PET-MAD-S were at most 0.01 eV lower in DFT. In r²SCAN+rVV10 this slab is slightly lower with weak magnetic moments, which may be an artefact of the functional.", "search": "Basin hopping with short anneals, on the learned potentials PET-MAD-XS and PET-MAD-S (1.6), which have no spin, tried 23,218 structures, with the added atoms on the surface, in its bonds and beneath it. From the lowest, 200 more were tried on another learned potential. The surface's own atoms could move, but none was added or lost. A structure didn't count if a molecule had come off, if two like added atoms had bonded, if one lay among the held atoms, or if it stood over 6 Å above the starting top. DFT calculated 10 of them and relaxed 5, with PET-MAD-S choosing the optimiser's steps. 6 others went uncalculated, for want of time. The lowest in this cell needn't be the real surface's form, nor one that it can reach.", "known_errors": "This surface's values haven't been checked against measurements. On elemental metals, r²SCAN+rVV10 overbound 14 measured adatoms by a mean 12% of their bonds (0.41 eV), and RPBE erred by 5%. Against nine measured enthalpies of reactions among main-group gases, the bare electronic energies were off by a mean 2% (0.16 eV) in r²SCAN+rVV10, 8% in RPBE, 5% in rev-vdW-DF2 and 2% in HSE06. Against four of tungsten's fluorides, which also lack spin–orbit coupling, r²SCAN+rVV10 overbound by a mean 7% (0.9 eV). Removal energies haven't been checked against measurements, and aren't etch rates. They can jump by several eV between coverages, with how well the hole heals. Of about 1,600 whose remaining atoms another calculation also reached, a fifth were over 10% lower with the rest in its lowest known form. RPBE's removal energies can be far below the others'. In one test each on Si, TiN and HfO₂, relaxing the slabs in RPBE at its own volume raised them by 1, 5 and 19% (up to 0.65 eV), which closed under a fifth of that difference. A second search, twice as hard and from another seed, ended over 0.05 eV a cell above or below the first in 3 of 78 plain overlayers, and in 33 of 76 rebuilt layers. Those 33 differed by a median 3% of the mean reaction energy (0.04 eV), and four by over 10%. On the same structures and one k-point, VASP differed from our DFT code by a mean 0.7% in both 173 reaction energies (0.01 eV) and 100 removal energies (0.03 eV). Lower structures can still have been missed. A rebuilt layer's shift of levels depends on the structure that its search ended in, which all the methods share. In 76 such layers a second search moved it by a mean 22% (0.24 eV) in r²SCAN+rVV10, and by up to 2 eV, with a change of sign. It moved 78 plain overlayers' shifts by a mean 4%, and seven of those by 0.05 to 0.5 eV.", "doubts": ["Some of these results are doubtful; see the notes after them."], "lowest_structure_in_r²SCAN+rVV10": "Back bonds broken in the cell: 14. Added atoms that lie beneath a neighbour: 4. Atoms other than H, N, O, S and halogens that lie over 1.2 Å from the starting places that they best match: 4 Mo (up to 3.7 Å; 4 lifted by over 1.5 Å, and at most 2.7). New bonds among the surface's own atoms: 4 Mo–N.", "reaction_energies_eV (negative is downhill)": [{"reaction": "1/2 O₂(g) → O(surface)", "mean_from_the_starting_surface": {"r²SCAN+rVV10": -3.36, "RPBE": -2.84, "rev-vdW-DF2": -3.23}, "methods_on_its_sign": "they agree", "mean_from_16_to_24_in_the_cell": {"r²SCAN+rVV10": -3.29, "RPBE": -2.94, "rev-vdW-DF2": -3.24}}, {"reaction": "O(g) → O(surface)", "mean_from_the_starting_surface": {"r²SCAN+rVV10": -6.19, "RPBE": -5.73, "rev-vdW-DF2": -6.31}, "methods_on_its_sign": "they agree"}, {"reaction": "H₂O(g) → O(surface) + H₂(g)", "mean_from_the_starting_surface": {"r²SCAN+rVV10": -0.87, "RPBE": -0.47, "rev-vdW-DF2": -0.81}, "methods_on_its_sign": "they agree"}], "taking_off_an_atom": {"about": "The energy to take one atom of the surface into the gas, alone or with ligands from within 5 Å. PET-MAD-S ranked up to 12 unlike atoms that have enough within that reach, mostly with only their own and the nearest others, and DFT relaxed what the easiest of those left behind. That had no further search, so each value is an upper bound on its reaction's energy in this cell. A lone atom was taken from a modified site. Bonds and moves are net changes, since a like atom can drop into the hole. Only these products were tried.", "from_this_surface": [{"leaves_as": "MoO(g)", "its_unpaired_electrons_in_r²SCAN+rVV10": 4, "energy_eV": {"r²SCAN+rVV10": 6.64, "RPBE": 5.39, "rev-vdW-DF2": 6.93}, "methods_on_the_sign": "they agree", "bonds_cut": {"Mo–O": 5, "Mo–N": 1}, "net_bonds_gained_by_the_rest": {"Mo–N": 1}, "its_ligands": "It had 1 of its 1 ligand, but by the net change it left 1 of those behind, and took 1 from other atoms.", "atoms_tried": 8, "largest_move_of_the_rest_Å": 1.36, "doubts": ["Some of these results are doubtful; see the notes after them."], "notes_on_the_results": {"doubts": ["It's magnetic in r²SCAN+rVV10 (6.0 μB over all atoms) but hardly or not at all in RPBE, so that may be r²SCAN's known excess of magnetism."]}}, {"leaves_as": "MoO₃(g)", "its_unpaired_electrons_in_r²SCAN+rVV10": 0, "energy_eV": {"r²SCAN+rVV10": 5.82, "RPBE": 3.77, "rev-vdW-DF2": 5.28}, "methods_on_the_sign": "they agree", "bonds_cut": {"Mo–O": 3}, "net_bonds_gained_by_the_rest": {"Mo–N": -1}, "its_ligands": "It had 3 of its 3 ligands already.", "atoms_tried": 8, "largest_move_of_the_rest_Å": 0.64, "doubts": ["Some of these results are doubtful; see the notes after them."], "notes_on_the_results": {"doubts": ["Its relaxation ended with a force of 0.13 eV/Å.", "It's magnetic in r²SCAN+rVV10 (8.1 μB over all atoms) but hardly or not at all in RPBE, so that may be r²SCAN's known excess of magnetism."]}}, {"leaves_as": "NO(g)", "its_unpaired_electrons_in_r²SCAN+rVV10": 1, "energy_eV": {"r²SCAN+rVV10": 6.03, "RPBE": 5.08, "rev-vdW-DF2": 5.81}, "methods_on_the_sign": "they agree", "bonds_cut": {"Mo–N": 4, "Mo–O": 1}, "its_ligands": "It had none of its 1 ligand, and took 1 from other atoms.", "atoms_tried": 4, "largest_move_of_the_rest_Å": 0.91, "doubts": ["Some of these results are doubtful; see the notes after them."], "notes_on_the_results": {"doubts": ["It's magnetic in r²SCAN+rVV10 (6.4 μB over all atoms) but hardly or not at all in RPBE, so that may be r²SCAN's known excess of magnetism."]}}], "from_the_starting_surface": [{"leaves_as": "Mo(g)", "its_unpaired_electrons_in_r²SCAN+rVV10": 6, "energy_eV": {"r²SCAN+rVV10": 6.78, "RPBE": 6.46, "rev-vdW-DF2": 7.76}, "methods_on_the_sign": "they agree", "bonds_cut": {"Mo–N": 3}, "atoms_tried": 3, "largest_move_of_the_rest_Å": 0.22, "doubts": ["Some of these results are doubtful; see the notes after them."], "notes_on_the_results": {"doubts": ["It's magnetic in r²SCAN+rVV10 (8.7 μB over all atoms) but hardly or not at all in RPBE, so that may be r²SCAN's known excess of magnetism.", "In r²SCAN+rVV10 the program warned of: unconfirmed state.", "In RPBE the program warned of: unconfirmed state.", "In rev-vdW-DF2 the program warned of: unconfirmed state."]}}]}, "the_modified_layer": {"about": "All in r²SCAN+rVV10, as means over each group. For the surface's own atoms, two numbers are the values before and after the modification. Bonds are judged by distance. A back bond joins two of the starting surface's atoms, other than H and terminal groups, and counts as broken once it's 25% longer or another atom has gone into it. ICOHP (more negative for a stronger covalent bond, and not a bond energy) and the bond order ICOBI come from our DFT code's own, still provisional projection, and compare only between bonds of the same elements. Bader's charges are left out where their basins are in doubt. Löwdin's depend on the projection, and show only trends.", "added_atoms": [{"atoms": "8 O, bonded to 2 Mo", "height_over_those_Å": 0.7, "Bader_charge_e": -1.01, "Löwdin_charge_e": -0.62, "O–Mo": {"length_Å": 1.927, "range_Å": [1.8, 2.05], "ICOHP_eV": -5.7, "ICOBI": 0.81}}, {"atoms": "8 O, bonded to 4 Mo", "height_over_those_Å": 0.56, "Bader_charge_e": -1.14, "Löwdin_charge_e": -0.65, "O–Mo": {"length_Å": 2.146, "range_Å": [1.98, 2.31], "ICOHP_eV": -3.17, "ICOBI": 0.42}}, {"atoms": "4 O, bonded to 2 Mo, with at least one of those over 0.6 Å above it", "height_over_those_Å": 0.68, "Bader_charge_e": -1.01, "Löwdin_charge_e": -0.62, "O–Mo": {"length_Å": 1.922, "range_Å": [1.81, 2.05], "ICOHP_eV": -5.8, "ICOBI": 0.82}}, {"atoms": "4 O, bonded to 1 Mo", "height_over_those_Å": 1.67, "Bader_charge_e": -0.76, "Löwdin_charge_e": -0.4, "O–Mo": {"length_Å": 1.673, "ICOHP_eV": -11.55, "ICOBI": 1.87}}], "lowest_and_highest_added_atom_over_the_starting_top_Å": [-0.25, 4.03], "mean_distance_to_the_nearest_like_added_atom_Å": {"O": 2.8}, "the_surface's_atoms": [{"atoms": "8 Mo, bonded to 1 O of the added atoms", "rise_Å": -0.09, "Bader_charge_e": [0.72, 1.07], "change_of_Löwdin_charge_e": 0.2, "back_bonds_an_atom": {"before": 5.0, "kept": 4.8, "broken": 0.2}, "kept_back_bonds": {"to": "Mo, N", "length_Å": [2.406, 2.454], "ICOHP_eV": [-2.67, -2.68], "ICOBI": [0.475, 0.425]}}, {"atoms": "2 Mo, bonded to 2 O of the added atoms", "rise_Å": 0.19, "Bader_charge_e": [0.62, 1.73], "change_of_Löwdin_charge_e": 0.64, "back_bonds_an_atom": {"before": 4.0, "kept": 4.0, "new": {"N": 1.0}}, "kept_back_bonds": {"to": "Mo, N", "length_Å": [2.428, 2.486], "ICOHP_eV": [-2.89, -2.66], "ICOBI": [0.589, 0.478]}}, {"atoms": "8 Mo, bonded to 3 O of the added atoms", "rise_Å": 0.11, "Bader_charge_e": [0.78, 1.71], "change_of_Löwdin_charge_e": 0.56, "back_bonds_an_atom": {"before": 3.5, "kept": 3.5}, "kept_back_bonds": {"to": "Mo, N", "length_Å": [2.284, 2.336], "ICOHP_eV": [-3.37, -3.21], "ICOBI": [0.595, 0.508]}}, {"atoms": "2 Mo, bonded to 4 O of the added atoms", "rise_Å": 0.14, "Bader_charge_e": [0.62, 1.67], "change_of_Löwdin_charge_e": 0.64, "back_bonds_an_atom": {"before": 4.0, "kept": 3.0, "broken": 1.0}, "kept_back_bonds": {"to": "Mo, N", "length_Å": [2.516, 2.539], "ICOHP_eV": [-2.69, -2.91], "ICOBI": [0.615, 0.582]}}, {"atoms": "4 lifted Mo, bonded to 4 O of the added atoms", "rise_Å": 2.63, "Bader_charge_e": [0.94, 2.67], "change_of_Löwdin_charge_e": 1.19, "back_bonds_an_atom": {"before": 3.0, "kept": 0.5, "broken": 2.5}, "kept_back_bonds": {"to": "N", "length_Å": [2.144, 2.638], "ICOHP_eV": [-3.78, -0.69], "ICOBI": [0.572, 0.079]}}], "broken_back_bonds_in_the_cell": 14, "the_cell's_net_and_summed_absolute_moments_μB": {"before": [2.09, 7.2], "after": [0.07, 6.5], "note": "5.5 of that last sum lies on the held atoms at the slab's back, and not in the modified layer."}}, "levels_eV": {"work_function_before_and_after": {"r²SCAN+rVV10": [3.79, 6.54], "RPBE": [3.61, 6.25], "rev-vdW-DF2": [4.12, 6.59]}, "its_change": {"r²SCAN+rVV10": 2.75, "RPBE": 2.63, "rev-vdW-DF2": 2.47}}, "other_structures": {"others_that_r²SCAN+rVV10_relaxed_to_within_0.01_to_0.2_eV_a_cell": 1, "some_with_other_sites_or_bonds (which needn't be the next lowest)": [{"r²SCAN+rVV10_energy_above_this_one_eV_a_cell": 0.34, "added_atoms": "8 O bonded to 4 Mo; 6 O bonded to 2 Mo; 5 O bonded to 1 Mo; 4 O bonded to 2 Mo, with at least one of those over 0.6 Å above it; 1 O bonded to 3 Mo. Broken bonds of the surface's own: 15. New ones: 4."}]}, "structure": {"about": "Relaxed in r²SCAN+rVV10, in Cartesian Å, and without its 48 deepest atoms.", "cell": [[12.014, 0.0, 0.0], [0.0, 12.014, 0.0], [0.0, 0.0, 26.0]], "added": ["O 2.64 2.73 12.39", "O 8.65 8.74 12.39", "O 8.69 2.65 12.34", "O 2.69 8.66 12.34", "O 4.21 1.97 10.14", "O 10.21 7.98 10.14", "O 8.01 4.27 10.11", "O 2.00 10.28 10.11", "O 2.08 4.34 10.09", "O 8.08 10.35 10.09", "O 1.33 1.62 10.09", "O 7.34 7.63 10.09", "O 1.36 7.52 10.09", "O 7.37 1.52 10.09", "O 10.26 1.92 10.08", "O 4.25 7.92 10.08", "O 5.89 9.22 8.31", "O 11.90 3.21 8.31", "O 5.95 11.99 8.25", "O 11.95 5.98 8.25", "O 2.87 6.09 8.12", "O 8.87 0.09 8.12", "O 2.80 0.13 8.11", "O 8.81 6.13 8.11"], "others": ["Mo 2.63 2.71 10.72", "Mo 8.64 8.72 10.72", "Mo 8.65 2.65 10.67", "Mo 2.64 8.66 10.67", "N 11.86 9.17 8.28", "N 5.85 3.16 8.28", "Mo 4.52 1.66 8.16", "Mo 10.53 7.67 8.16", "Mo 4.56 7.56 8.16", "Mo 10.56 1.55 8.16", "Mo 1.40 10.38 8.15", "Mo 7.40 4.37 8.15", "N 12.01 11.98 8.14", "N 6.00 5.98 8.14", "Mo 7.15 7.59 8.10", "Mo 1.14 1.58 8.10", "Mo 7.60 10.43 8.10", "Mo 1.59 4.42 8.10", "Mo 7.21 1.58 8.06", "Mo 1.20 7.58 8.06", "N 2.86 8.87 8.05", "N 8.87 2.86 8.05", "N 2.90 2.95 8.00", "N 8.91 8.96 8.00", "Mo 5.99 8.97 6.26", "Mo 12.00 2.96 6.26", "Mo 6.02 2.94 6.22", "Mo 0.01 8.95 6.22", "Mo 2.98 11.84 6.16", "Mo 8.99 5.83 6.16", "Mo 5.99 11.96 6.16", "Mo 12.00 5.95 6.16", "Mo 3.00 5.82 6.14", "Mo 9.01 11.83 6.14", "N 4.51 10.47 6.13", "N 10.52 4.46 6.13", "N 4.52 4.45 6.10", "N 10.53 10.46 6.10", "Mo 3.00 9.02 6.08", "Mo 9.01 3.02 6.07", "N 1.54 1.42 6.05", "N 7.55 7.42 6.05", "Mo 12.01 11.94 6.04", "Mo 6.00 5.93 6.04", "N 1.55 7.41 6.01", "N 7.56 1.41 6.01", "Mo 3.02 2.99 6.01", "Mo 9.03 9.00 6.01"]}, "notes_on_the_results": {"doubts": ["It's magnetic in r²SCAN+rVV10 (6.5 μB over all atoms) but hardly or not at all in RPBE, so that may be r²SCAN's known excess of magnetism.", "In r²SCAN+rVV10 the program warned of: unconfirmed state.", "In RPBE the program warned of: unconfirmed state.", "In rev-vdW-DF2 the program warned of: unconfirmed state.", "Of the starting surface: It's magnetic in r²SCAN+rVV10 (7.2 μB over all atoms) but hardly or not at all in RPBE, so that may be r²SCAN's known excess of magnetism."]}, "run_times": ["r²SCAN+rVV10 relaxation of the starting surface in our DFT code, with other functionals' single points (96 atoms): 3,302 s on 32 vCPUs (AMD EPYC).", "r²SCAN+rVV10 relaxations of a gas in our DFT code, with other functionals' single points, 8 runs (1 to 4 atoms): 29 to 1,217 s each on 8 vCPUs (AMD EPYC).", "relaxations with the treatment undone, on the learned potential PET-MAD-S (1.6): 28 s on 32 vCPUs (Intel Xeon 6975P-C).", "r²SCAN+rVV10 relaxations of the surfaces that products leave behind, in our DFT code, with other functionals' single points (95 atoms): 12,346 s on 32 vCPUs (AMD EPYC).", "basin hopping on the learned potentials PET-MAD-XS and PET-MAD-S (1.6), 2 runs (120 atoms): 2,953 to 6,377 s each on 16 vCPUs (AMD EPYC).", "random changes to structures, with no calculation: 9 s on 4 vCPUs (AMD EPYC).", "relaxations with a learned potential, and not DFT (120 atoms): 26 s on one shared H100.", "r²SCAN+rVV10 relaxations of a coverage's candidates in our DFT code, with other functionals' single points (120 atoms): 35,374 s on 60 vCPUs (AMD EPYC).", "r²SCAN+rVV10 relaxations of the surfaces that products leave behind, in our DFT code, with other functionals' single points, 2 runs (118 atoms): 10,053 to 31,422 s each on 60 vCPUs (AMD EPYC)."]}